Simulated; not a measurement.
{"formula": "Ba2AgZnN", "space_group": "P2_1/m", "property": "plasma frequency and Fermi velocity", "method": {"name": "r²SCAN+rVV10", "program": "The DFT code and BoltzTraP2 26.3.1", "known_error": "In our tests on 28 metals, its plasma frequencies missed the measured ones by 13% in the median and were mostly too high, most of all in the magnets Fe and FeSn, at 1.7 and 2.6 times the measured."}, "notes": ["BoltzTraP2 interpolated the bands from 576 irreducible k-points. The sums over the Fermi surface are at 300 K, without spin–orbit coupling. The plasma frequency is Drude's, unscreened. All electrons are taken to have one mean free path λ, which isn't calculated. Correlations that make electrons heavier are left out.", "These are the figures of the magnetic order that is given, and can change much with that order."], "caution": "The crystal's structure or ground state is in some doubt; see the notes after the results.", "values": {"plasma_frequency_eV": 2.46, "rms_fermi_velocity_1e5_m_per_s": 3.39, "resistivity_times_mean_free_path_1e-16_ohm_m2": 31.0, "lowest_plasma_frequency_eV": 1.48, "highest_plasma_frequency_eV": 3.05, "resistivity_times_mean_free_path_along_best_axis_1e-16_ohm_m2": 24.4, "resistivity_times_mean_free_path_along_worst_axis_1e-16_ohm_m2": 61.2, "spin_polarisation_of_current_percent": 0}, "structure": {"cell": {"a": 7.396, "b": 4.312, "c": 8.981, "beta": 109.64}, "sites": [["Ba", "2e", 0.1836, 0.25, 0.3751], ["Ba", "2e", 0.2019, 0.25, 0.9613], ["Ag", "2e", 0.652, 0.25, 0.3033], ["Zn", "2e", 0.5508, 0.25, 0.7407], ["N", "2e", 0.8265, 0.25, 0.8316]], "relaxed_in": "r²SCAN+rVV10", "starting_structure": "a calculated one from the Alexandria database"}, "ground_state": {"method": "r²SCAN+rVV10", "program": "dft", "energy_above_hull_meV_per_atom": 75, "magnetic_order": "ferromagnetic", "kind_of_order_is_decided_in_this_method": false}, "notes_on_the_results": {"notes": ["The plasma frequency is 3.05 eV along b, 2.57 at 8° from a and 1.48 at 8° from the normal to the ab plane, with a root mean square of 2.46.", "The resistivity times λ is 24.4 × 10⁻¹⁶ Ω m² along b, 25.3 at 8° from a and 61.2 at 8° from the normal to the ab plane, with a harmonic mean of 31.0.", "The mean plasma frequency is 1.74 eV for the majority spin and 1.73 eV for the minority spin, which add in squares. In these sums the two spins have 0.26 and 0.29 states per eV and atom, with root-mean-square velocities of 3.48 and 3.30 × 10⁵ m/s. With one relaxation time, the current's spin polarisation is 0%.", "The remaining notes are on the crystal's structure and ground state.", "The magnetic order is undecided, since no order with opposed spins was tried. DFT often gives a metal weak moments that the real one lacks, so this one's may not be real."]}, "run_times": {"this_property": ["r²SCAN+rVV10 single point with band energies, 5 runs (10 atoms, 336 k-points, spin-polarised): from 41 s (bands at 216 k-points) to 70 s (bands at 320 k-points) on 16 vCPUs, summing to 4.7 min.", "BoltzTraP2, band interpolation and Boltzmann transport, 3 runs (10 atoms, 11 bands): from 4 s (84 irreducible k-points) to 6 s (576 irreducible k-points) on 4 vCPUs (AMD EPYC), summing to 14 s.", "Together these used 77 vCPU-minutes."]}}